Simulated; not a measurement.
{"formula": "Sr2Au2Al", "space_group": "C2/c", "property": "Bader charges", "method": {"name": "r²SCAN, with Bader's analysis of the density", "program": "our DFT code", "known_error": "In our tests on over 100 crystals, our DFT code's and VASP's mean charges of an element differed by 0.01 e in the median, and by about 0.3 e at most, in perchlorates, where our DFT code's match a calculation with all the electrons."}, "notes": ["A Bader charge is not an oxidation state: in a salt it's usually smaller, and in an alloy it also counts how the atoms share the space.", "Our own script averages the atoms' charges, and gives any maximum of the density on a bond between two like atoms of a non-metal or metalloid to those atoms.", "Electrons between the atoms, as in an electride, count as an atom's unless the density has a maximum there.", "The values leave out spin–orbit coupling."], "structure": {"cell": {"a": 10.838, "b": 6.166, "c": 8.095, "beta": 102.6}, "sites": [["Sr", "8f", 0.1525, 0.1266, 0.1519], ["Au", "8f", 0.1253, 0.3655, 0.5037], ["Al", "4e", 0, 0.6122, 0.25]], "relaxed_in": "r²SCAN", "starting_structure": "a calculated one from the Alexandria database"}, "values": {"mean_charges_e": {"Sr": 1.34, "Au": -1.72, "Al": 0.76}, "mean_basin_volumes_Å3": {"Sr": 20.8, "Au": 35.1, "Al": 20.3}}, "ground_state": {"method": "r²SCAN", "program": "our DFT code", "energy_above_hull_meV_per_atom": 49, "magnetic_order": "none"}, "notes_on_the_results": {"notes": ["The remaining notes are on the crystal's structure and ground state.", "Another structure of this formula, one from Alexandria in space group C2/m, lies 11 meV per atom below the crystal."]}, "run_times": {"this_property": ["Our DFT code, r²SCAN single point with Bader charges (10 atoms, 384 k-points): 17 s on 16 vCPUs (Intel Xeon)."]}}